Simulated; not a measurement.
{"formula": "Th(NO3)2(OH)2·2H2O", "space_group": "C2/c", "property": "orbital make-up of the electronic states", "method": {"name": "r²SCAN+rVV10, with Löwdin's projections of the states", "program": "our DFT code", "known_error": "In our tests on 61 crystals, our DFT code and VASP agreed within 0.05 eV on a centre and 1 point on a share nine times in ten, but another choice of orbitals often changes a share by 10 to 60% of itself, and typically moves a centre by 0.1 eV, or by 0.3 for an early metal's d and 0.7 for a metal's p."}, "notes": ["Our DFT code projects the states on free atoms' orbitals, made orthogonal by Löwdin's method, and our own script averages over energy, so counts and shares are approximate.", "A shell's centre is the mean energy of the middle 80% of its filled states, over all its element's atoms, and its marks are the means around their 10% and 90% points. Its count includes its share of the bonds, so a formally empty shell has one too.", "What a shell has below the lowest energy that is counted, as in the 2s bands of N, O and F, is left out, so its count can be short.", "Energies are from the valence-band top, and states are counted down to −12 eV. A shell may have gaps between its marks, so its centre is a mean and needn't be a level. Weight in a distant band can pull a mark far out, and the centre too.", "The shares of the highest filled and the lowest empty state are means over any states that are degenerate with them. Those within 0.3 eV can differ, since a flatter band nearby can outweigh that state.", "In reality the 5f states of Th are much changed by spin–orbit coupling and by correlation, which are left out, so their figures are only a rough guide.", "The rest of the states lies in shells that aren't named, such as most elements' outer s, or in no orbital, as between the atoms. Most metals' empty p shells aren't projected on, so their neighbours' counts and shares take in part of that weight.", "The d shell of Th is wide enough to take in part of the neighbours' states, so its weight in the filled states can be too high.", "The f shell of Th is empty in the free atom, so its count is mixed in from other states, and its weight in the filled states depends much on the projection.", "These states are calculated without spin–orbit coupling, which would split Th 5f and Th 6d.", "The remaining notes are on the crystal's structure and ground state.", "The gap in r²SCAN+rVV10 is typically 20 to 30% too narrow, by our tests."], "values": {"filled_shells": {"Th 6d": {"electrons_per_atom": 1.3, "centre_eV": -2.99, "lower_mark_eV": -6.6, "upper_mark_eV": -0.8}, "Th 5f": {"electrons_per_atom": 0.5, "centre_eV": -1.65, "lower_mark_eV": -4.9, "upper_mark_eV": -0.2}, "N 2p": {"electrons_per_atom": 1.8, "centre_eV": -7.52, "lower_mark_eV": -8.0, "upper_mark_eV": -6.8}, "H 1s": {"electrons_per_atom": 0.3, "centre_eV": -6.02, "lower_mark_eV": -8.2, "upper_mark_eV": -3.8}, "O 2p": {"electrons_per_atom": 4.6, "centre_eV": -2.75, "lower_mark_eV": -7.5, "upper_mark_eV": -0.4}}, "shares_within_0.3_eV_of_the_valence_band_top_percent": {"O 2p": 96, "Th 5f": 2, "Th 6d": 1, "the rest": 1}, "shares_within_0.3_eV_of_the_conduction_band_bottom_percent": {"O 2p": 55, "N 2p": 38, "Th 5f": 2, "Th 6d": 1, "H 1s": 1, "the rest": 3}, "shares_of_the_highest_filled_state_percent": {"O 2p": 97, "Th 5f": 2, "the rest": 1}, "shares_of_the_lowest_empty_state_percent": {"O 2p": 54, "N 2p": 38, "Th 6d": 2, "Th 5f": 1, "H 1s": 1, "the rest": 4}}, "structure": {"cell": {"a": 13.935, "b": 9.021, "c": 5.808, "beta": 102.33}, "sites": [["Th", "4e", 0, 0.1494, 0.25], ["N", "8f", 0.1689, 0.3697, 0.159], ["H", "8f", 0.0799, 0.3903, 0.6239], ["H", "8f", 0.1496, 0.0636, 0.9675], ["H", "8f", 0.1642, 0.274, 0.6594], ["O", "8f", 0.0784, 0.4013, 0.1364], ["O", "8f", 0.0862, 0.032, 0.9929], ["O", "8f", 0.0927, 0.2839, 0.6224], ["O", "8f", 0.1973, 0.247, 0.2516], ["O", "8f", 0.2245, 0.4569, 0.0914]], "relaxed_in": "r²SCAN+rVV10", "starting_structure": "a measured one from the Crystallography Open Database"}, "ground_state": {"method": "r²SCAN+rVV10", "program": "our DFT code", "energy_above_hull_meV_per_atom": 0, "magnetic_order": "none"}, "run_times": {"this_property": ["Our DFT code, r²SCAN+rVV10 single point with density of states (38 atoms, 80 k-points, 640-point k-mesh for the density of states): 72 s on 16 vCPUs (AMD EPYC)."]}}